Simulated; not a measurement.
{"formula": "BiSbTe3", "space_group": "P2/m", "property": "a dopant's or impurity's charge states, levels and formation energy", "of": {"defect": "Y on Sb's site"}, "series": ["Guests on Sb's site in BiSbTe3 (P2/m)", "Y on Sb's site in different crystals"], "results": {"r²SCAN+rVV10": {"method": {"name": "r²SCAN+rVV10 supercell at one k-point, searched from several starting structures in PBEsol, corrected for its size, and set against HSE06's band edges, with the energies of the states that are stable or nearly so from a larger supercell of 100 atoms at four k-points", "program": "VASP 6.6.1 for the supercells and the alignment of the band edges, and our DFT code for the host's permittivities, gap in HSE06 and competing phases, with our own scripts for the search, the relaxations and the size correction", "known_error": "As it's run here, against 16 measured levels of s and p elements on a site (12 in Si or Ge), this method was 0.09 eV off on average, or 7% of the gap (34% at worst), where guessing mid-gap is 31% off. That passed our mark. It gave no value for 2 more. For impurities of all sorts it missed our pass mark in Ge, since it lacked over a fifth of the levels and it often mistook the change from one guest to another: 29 levels were 24% of the gap off on average, and mostly too high. The tests of the method as it's run here weren't blind: the calculation, and our rules for which values count, were refined after results on those cases had been seen, though nothing was fitted to them. Formation energies were checked only for 8 interstitial 3d metals in Si, and were 0.43 eV (16%) from measured ones on average, and mostly too low.", "formation_energies": "They are VASP's, all lowered by 0.03 eV, which is our DFT code's difference from it on single points at a charge of 0, each with its own elements. That is because VASP's PAW files here are lighter."}, "values": {"host_band_gap_in_HSE06_eV": 0.6, "stable_charges": [0], "transition_levels": [], "formation_energy_with_fermi_level_at_valence_band_top_eV": {"0": 0.23}, "formation_energy_with_fermi_level_in_mid_gap_eV": 0.23, "growth_for_these_energies": {"favours_the_defect": "most", "chemical_potentials_from_elements_at_0_K_eV": {"Y": -4.07, "Sb": -0.18}, "in_equilibrium_with": ["solid Sb₂Te₃ from the Materials Project", "solid Y₂Te₃ from the Materials Project"]}}, "bader_charges": {"method": "Bader's partition of r²SCAN+rVV10's density in our DFT code, on VASP's structures and spins, in units of e. They are usually much smaller than formal charges.", "by_the_cell's_charge": {"0": {"guest": 1.82, "atom_that_it_replaces": 0.6, "nearest_neighbours": [{"element": "Te", "count": 6, "mean_charge": -0.7, "in_the_perfect_crystal": -0.48}]}}}, "second_code": {"method": "Our DFT code repeated the stable states in r²SCAN+rVV10 as single points on VASP's structures and spins, with its own PAW files and its own energies of the elements. It then searched each for a lower electronic state, with the spin free and the atoms held. The structures, the band edges, any change in a larger supercell and any hydrogen-like estimate are taken from the first calculation, so those aren't checked.", "formation_energy_from_the_elements_in_mid_gap": {"VASP_eV": -3.64, "dft_eV": -3.66, "difference_as_percent": -0.7}, "search_by_charge": {"0": "It found no state more than 0.05 eV lower."}}}, "HSE06": {"method": {"name": "HSE06 supercell at one k-point, with the atoms relaxed from where r²SCAN+rVV10 left them after a search in PBEsol, and corrected for its size, with r²SCAN+rVV10's changes of energy in a larger supercell of 100 atoms at four k-points", "program": "Our DFT code, after the semilocal runs in VASP 6.6.1, with our own scripts for the search, the relaxations and the size correction", "known_error": "As it's run here, against 18 measured levels of s and p elements on a site (13 in Si or Ge), this method was 0.08 eV off on average, or 9% of the gap (36% at worst), and mostly too high, where guessing mid-gap is 32% off. That passed our mark. For impurities of all sorts it missed our pass mark in Ge, since it lacked over a fifth of the levels and it often mistook the change from one guest to another: 30 levels were 24% of the gap off on average, and mostly too high. The tests of the method as it's run here weren't blind: the calculation, and our rules for which values count, were refined after results on those cases had been seen, though nothing was fitted to them."}, "values": {"host_band_gap_eV": 0.63, "stable_charges": [0], "transition_levels": []}}, "DD-RSH-CAM": {"method": {"name": "DD-RSH-CAM supercell at one k-point, with the atoms relaxed from where r²SCAN+rVV10 left them after a search in PBEsol, and corrected for its size, with r²SCAN+rVV10's changes of energy in a larger supercell of 100 atoms at four k-points", "program": "Our DFT code, after the semilocal runs in VASP 6.6.1, with our own scripts for the search, the relaxations and the size correction", "known_error": "As it's run here, against 16 measured levels of s and p elements on a site (13 in Si or Ge), this method was 0.10 eV off on average, or 10% of the gap (42% at worst), and mostly too high, where guessing mid-gap is 31% off. That passed our mark. It gave no value for 2 more. For impurities of all sorts it missed our pass mark in Ge, since it lacked over a fifth of the levels and it often mistook the change from one guest to another: 30 levels were 23% of the gap off on average, and mostly too high. The tests of the method as it's run here weren't blind: the calculation, and our rules for which values count, were refined after results on those cases had been seen, though nothing was fitted to them."}, "values": {"host_band_gap_eV": 0.47, "stable_charges": [0], "transition_levels": []}}}, "agreement": "The functionals r²SCAN+rVV10, HSE06 and DD-RSH-CAM agree that this defect stays neutral, with no donor or acceptor level. These results aren't independent: the hybrids start from r²SCAN+rVV10's structures and spins, or from each other's, and try no other charge, and r²SCAN+rVV10 takes HSE06's band edges.", "formation_energy_from_the_elements_in_mid_gap": {"about": "The guest comes from its element at 0 K, and any atom that it replaces returns to its own, so no compound limits their chemical potentials. The Fermi level is in the middle of HSE06's gap, and each method has its own lowest charge there. The elements have r²SCAN's structures and magnetic orders in each method, but for weak moments and moves worth under 0.05 eV, and any change that r²SCAN found in a larger supercell is added in each. Unless it's noted otherwise, the r²SCAN and rev-vdW-DF2 values are VASP's, shifted by our DFT code's difference from it on single points in r²SCAN. The HSE06 value comes from the same code and supercells as its levels, with no dispersion forces. The rev-vdW-DF2 value comes from single points in VASP on r²SCAN's structures and spins, at each charge within 0.5 eV of the lowest in r²SCAN. HSE06's and rev-vdW-DF2's formation energies haven't been checked against measurements. HSE06's value rests on elemental Y, and a hybrid is poorly suited to a metal with partly filled d bands.", "r²SCAN+rVV10": {"program": "VASP, shifted towards our DFT code", "charge": 0, "energy_eV": -3.66}, "HSE06": {"program": "our DFT code", "charge": 0, "energy_eV": -3.76, "by_charge_with_fermi_level_at_valence_band_top_eV": {"0": -3.76}}, "rev-vdW-DF2": {"program": "VASP, shifted towards our DFT code", "charge": 0, "energy_eV": -3.07}, "agreement": {"on_the_sign": "they agree", "spread_eV": 0.69, "spread_as_percent_of_the_mean_size": 20}}, "explaining_quantities": {"about": "These are for the first supercell, and the charges that came out stable, except those whose energy is only an estimate. Each functional relaxes from the last one's structure, and stops once it's predicted to gain under 8 meV more (16 in r²SCAN, after its first step), so distances may be a few hundredths of an Å off its own minimum, or still the last one's. One k-point can split bonds that should be equal, by as much as 6% for a soft centre in a narrow gap, and so a splitting of that size doesn't show a real distortion. A guest's move off its site may be false too. Orbitals are Kohn–Sham ones at the supercell's one k-point, which misses the band edges, and count from that functional's own valence-band top with no correction for the cell's charge, so they aren't transition levels. The nearest atoms needn't all be bonded.", "host_band_edges_on_r²SCAN+rVV10's_structure_with_the_mean_potentials_aligned": {"r²SCAN+rVV10": {"valence_band_top_eV": 0.0, "conduction_band_bottom_eV": 0.44}, "HSE06": {"valence_band_top_eV": -0.16, "conduction_band_bottom_eV": 0.44}}, "host_static_permittivity_in_r²SCAN_principal_values": [27.1, 157.0, 159.9], "r²SCAN+rVV10": {"moments_and_shares": "within VASP's atomic spheres", "nearest_atoms_of_the_replaced_atom_Å": {"Te": [2.98, 3.01, 3.02, 3.19, 3.2, 3.22]}, "by_charge": {"0": {"no_atom_moved_in_this_functional": true, "nearest_atoms_Å": {"Te": [3.06, 3.07, 3.07, 3.1, 3.1, 3.12]}, "guest_off_its_site_Å": 0.11, "largest_move_of_a_host_atom_Å": 0.07, "the_cell's_moment_μB": 0, "highest_filled_orbital": {"eV": -0.25, "percent_on_the_guest": 2}, "lowest_empty_orbital": {"eV": 0.71, "percent_on_the_guest": 1}}}}, "HSE06": {"moments_and_shares": "Hirshfeld's and Voronoi's, in our DFT code", "nearest_atoms_of_the_replaced_atom_Å": {"Te": [2.96, 2.99, 3.0, 3.18, 3.2, 3.21]}, "by_charge": {"0": {"nearest_atoms_Å": {"Te": [3.08, 3.08, 3.09, 3.1, 3.1, 3.1]}, "guest_off_its_site_Å": 0.12, "largest_move_of_a_host_atom_Å": 0.09, "the_cell's_moment_μB": 0, "highest_filled_orbital": {"eV": -0.23, "percent_on_the_guest": 1}, "lowest_empty_orbital": {"eV": 0.98, "percent_on_the_guest": 0}}}}, "DD-RSH-CAM": {"moments_and_shares": "Hirshfeld's and Voronoi's, in our DFT code", "nearest_atoms_of_the_replaced_atom_Å": {"Te": [2.97, 3.0, 3.01, 3.19, 3.2, 3.22]}, "by_charge": {"0": {"nearest_atoms_Å": {"Te": [3.09, 3.09, 3.1, 3.1, 3.1, 3.12]}, "guest_off_its_site_Å": 0.12, "largest_move_of_a_host_atom_Å": 0.08, "the_cell's_moment_μB": 0, "highest_filled_orbital": {"eV": -0.26, "percent_on_the_guest": 1}, "lowest_empty_orbital": {"eV": 0.8, "percent_on_the_guest": 0}}}}}, "structure": {"host": {"relaxed_in": "r²SCAN+rVV10", "relaxed_by": "our DFT code", "cell": {"a": 7.526, "b": 4.339, "c": 10.692, "beta": 103.61}, "sites": [["Bi", "2m", 0.3967, 0, 0.1951], ["Sb", "2n", 0.1013, 0.5, 0.8084], ["Te", "1a", 0, 0, 0], ["Te", "1e", 0.5, 0.5, 0], ["Te", "2m", 0.2064, 0, 0.646], ["Te", "2n", 0.2771, 0.5, 0.3604]], "starting_structure": "an ordered model of a disordered alloy, made by putting other elements into a structure from the Materials Project or the Crystallography Open Database and relaxing it with the learned potential PET-OMat"}, "defect_in_r²SCAN+rVV10": {"supercell_vectors_Å": [[-7.526, 8.678, 0.004], [5.016, 4.339, 10.388], [2.51, 8.678, -10.393]], "the_16_nearest_atoms_from_the_guest_by_charge_Å": {"0": [["Te", 1.15, -2.19, -1.81], ["Te", 1.18, 2.21, -1.76], ["Te", -2.47, -0.01, -1.83], ["Te", -1.22, 2.15, 1.87], ["Te", -1.25, -2.14, 1.86], ["Te", 2.5, 0.02, 1.87], ["Bi", -3.75, 2.15, -0.15], ["Sb", 0.0, -4.33, -0.14], ["Sb", 0.02, 4.34, -0.11], ["Bi", 3.75, -2.2, -0.18], ["Bi", -3.77, -2.17, -0.16], ["Bi", 3.77, 2.17, -0.16], ["Sb", -2.49, 0.01, 3.89], ["Bi", 1.25, -2.16, 3.93], ["Bi", 1.25, 2.19, 3.94], ["Te", -2.45, 4.33, -1.86]]}}}, "notes": {"on all the methods": ["Charges from +2 to −2 were calculated, in a supercell of 50 atoms whose images lie 11.5 Å apart. There, at one mean-value k-point, away from Γ, VASP relaxed 37 defect structures with PBEsol, and then, with r²SCAN+rVV10, the best at each charge that the defect held. A relaxation stops, often at its first step in the second functional, once it is predicted to gain under 4 meV more in the first or 8 meV in the second (16 after its first step), and that gain is counted. One that runs out of steps may have up to 50 meV left. The size correction (after Kumagai and Oba) uses a static permittivity of 27 to 160 by axis. Across a direct gap of only 0.47 eV that permittivity may be too large, and so the correction too small. It may also be unconverged. Of the structures in PBEsol, 4 began from random distortions, at a charge of 0. Where PBEsol left other forms near the best there, the lowest few were relaxed in r²SCAN+rVV10 too. That stage found no clearly lower state that is counted.", "An electron that might trap itself beside it wasn't sought.", "Only the nearest neighbours are listed, so longer bonds may be left out.", "Every value leaves out spin–orbit coupling, which in r²SCAN+rVV10 narrows the host's gap by 0.35 eV (78%).", "The host was relaxed with its symmetry kept. On a coarser k-mesh that both codes took, VASP's gap with the supercell's PAW files differs from our DFT code's in HSE06 by −0.069 eV (−11.4%), and in DD-RSH-CAM by −0.055 eV (−11.9%). The conduction-band bottom is set by our DFT code's gap, so depths below it from VASP's cells would change by as much against VASP's own.", "DD-RSH-CAM's share of exact exchange comes from the electronic permittivity in r²SCAN, and wasn't made self-consistent. Fitted to the screening in the random-phase approximation on r²SCAN's bands, its inverse range is 1.17 Å⁻¹.", "Spin–orbit coupling closes the host's gap in r²SCAN, or nearly does, and may invert its bands, so that gap's change may understate how far the edges move.", "The search can still miss a lower structure. In 91 settled defects of a random sample, twelve further random starting structures at each charge that they held lowered the least energy at some Fermi level by over 0.1 eV in 11, in r²SCAN's first supercell. The median of those falls was 0.4 eV (17% of the gap), and the largest 1.9 eV. Counting unstable charges too, 27 of 424 states fell by over 0.1 eV. This record's values include no such further random structures.", "To scale any error here, 0.1 eV is 17% of this crystal's gap in HSE06. The tests and other runs of ours that the methods' notes cite mostly used earlier builds of the programs."], "on r²SCAN+rVV10": ["Aligned by the mean electrostatic potential, HSE06's valence-band top lies 0.16 eV below r²SCAN+rVV10's, and its conduction-band bottom 0.01 eV above r²SCAN+rVV10's, whose gap is 0.44 eV with the supercell's settings. Unless it is said below, a deep level stays put while those edges move, so its depth changes by that edge's shift.", "With r²SCAN+rVV10, VASP also relaxed the states that are stable or nearly so in a larger supercell, of 100 atoms whose images lie 15.1 Å apart, and corrected them likewise. That changed their energies by +0.07 eV at 0. In that cell they and the perfect crystal were last relaxed with four k-points in place of one, which by itself changed their energies by up to 0.02 eV. The results include those changes, while the structures are the first cell's. Any other charge takes the change of the nearest one that was repeated. Counting from the valence-band top, the first cell alone gave no level in the gap.", "The defect is neutral at every Fermi level, with no level in the gap.", "At a charge of 0, it has 6 Te at 3.06 to 3.12 Å, where Sb had 6 Te at 2.99 to 3.21 Å.", "These energies put the crystal 2 meV per atom above its competing phases of other formulas, which is within the functional's error, so it is taken as level with them, which narrows the chemical potentials' range or fixes them.", "With the Fermi level at the valence-band top, the formation energy is 1.29 eV at a charge of +2. By these runs that charge is never stable, and in a larger cell the defect may not keep it.", "The chemical potentials rest on energies at 0 K in r²SCAN+rVV10, by our DFT code, of the elements, the host and any competing phases, each relaxed within its symmetry and searched for lower magnetic states in small cells. Those phases were picked from lists of known and predicted crystals by earlier calculations and learned potentials' estimates, so one may have been missed. Unmeasured cells that seem to be only the host with a little of the guest weren't counted.", "The formation energy depends only on the difference between the two chemical potentials, and other pairs may give the same."], "on HSE06": ["Our DFT code then relaxed the perfect cell and two of the defect's structures in HSE06, on the same lattice but without dispersion forces. The perfect cell's atoms moved by up to 0.05 Å, which gained 0.05 eV, and the defect's structures were given the same moves beforehand. The valence-band top and the gap of 0.63 eV are HSE06's by our DFT code for the crystal's own cell, whose atoms were relaxed likewise, but on a k-mesh and with its symmetry kept. That widened the gap by 0.03 eV.", "At each structure's end our DFT code searched for a lower electronic state, with the net spin free. The atoms were held in that search, so it can miss a state that is lower only once they have moved. For the states that count it found none more than 0.03 eV lower.", "With r²SCAN+rVV10, VASP also relaxed the states that are stable or nearly so in a larger supercell, of 100 atoms whose images lie 15.1 Å apart, and corrected them likewise. That changed their energies by +0.07 eV at 0. In that cell they and the perfect crystal were last relaxed with four k-points in place of one, which by itself changed their energies by up to 0.02 eV. HSE06 wasn't run in that cell, and its energies at those charges are given the same changes. Any other charge takes the change of the nearest one that was repeated.", "The defect is neutral at every Fermi level, with no level found in the gap. No positive state was found to be stable in the gap (though the crossing (+2/0) lies only 0.41 eV inside the valence band). No negative state was found to be stable in the gap.", "Counting from the valence-band top, the study from r²SCAN+rVV10's energies, in HSE06's gap of 0.60 eV on r²SCAN's structure, has no level in the gap.", "At a charge of 0, it has 6 Te at 3.09 Å, where Sb had 6 Te at 2.96 to 3.20 Å.", "The defect's own relaxation in HSE06 gained 0.04 eV at +2 and 0.02 eV at 0."], "on DD-RSH-CAM": ["Our DFT code then relaxed the perfect cell and two of the defect's structures in DD-RSH-CAM, on the same lattice but without dispersion forces. The perfect cell's atoms moved by up to 0.02 Å, which gained 0.00 eV, and the defect's structures were given the same moves beforehand. The valence-band top and the gap of 0.47 eV are DD-RSH-CAM's by our DFT code for the crystal's own cell, whose atoms were relaxed likewise, but on a k-mesh and with its symmetry kept. That widened the gap by 0.01 eV. DD-RSH-CAM's share of exact exchange falls from 100% at short range to 3% at long range, which is the inverse of the crystal's electronic permittivity, and is half way between at 0.4 Å.", "At each structure's end our DFT code searched for a lower electronic state, with the net spin free. The atoms were held in that search, so it can miss a state that is lower only once they have moved. For the states that count it found none more than 0.03 eV lower.", "With r²SCAN+rVV10, VASP also relaxed the states that are stable or nearly so in a larger supercell, of 100 atoms whose images lie 15.1 Å apart, and corrected them likewise. That changed their energies by +0.07 eV at 0. In that cell they and the perfect crystal were last relaxed with four k-points in place of one, which by itself changed their energies by up to 0.02 eV. DD-RSH-CAM wasn't run in that cell, and its energies at those charges are given the same changes. Any other charge takes the change of the nearest one that was repeated.", "The defect is neutral at every Fermi level, with no level found in the gap. No positive state was found to be stable in the gap. No negative state was found to be stable in the gap.", "Counting from the valence-band top, the study from r²SCAN+rVV10's energies, in HSE06's gap of 0.6 eV, has no level in the gap.", "At a charge of 0, it has 6 Te at 3.10 Å, where Sb had 6 Te at 2.98 to 3.21 Å.", "The defect's own relaxation in DD-RSH-CAM gained 0.02 eV at +2 and 0.01 eV at 0."]}, "run_times": ["HSE06 single point, with a search for lower states, in our DFT code (50 atoms): 265 s on 8 vCPUs (AMD EPYC).", "HSE06 relaxation, with a search for lower states, in our DFT code, 3 runs (50 atoms): 181 to 548 s each on 8 vCPUs (AMD EPYC, Intel Xeon).", "HSE06 band edges of the host in our DFT code (10 atoms): 12 s on 16 vCPUs (AMD EPYC).", "HSE06 relaxation of the host's own cell in our DFT code (10 atoms): 47 s on 8 vCPUs (AMD EPYC).", "HSE06 band edges of the host in our DFT code (10 atoms): 24 s on 8 vCPUs (AMD EPYC).", "DD-RSH-CAM single point, with a search for lower states, in our DFT code (50 atoms): 837 s on 8 vCPUs (Intel Xeon).", "DD-RSH-CAM relaxation, with a search for lower states, in our DFT code, 3 runs (50 atoms): 168 to 1,616 s each on 8 vCPUs (AMD EPYC, Intel Xeon).", "DD-RSH-CAM band edges of the host in our DFT code (10 atoms): 14 s on 16 vCPUs (AMD EPYC).", "DD-RSH-CAM relaxation of the host's own cell in our DFT code (10 atoms): 58 s on 8 vCPUs (AMD EPYC).", "DD-RSH-CAM band edges of the host in our DFT code (10 atoms): 74 s on 8 vCPUs (Intel Xeon).", "HSE06 single point of a reference in our DFT code, 2 runs (2 atoms): 18 to 20 s each on 8 vCPUs (AMD EPYC).", "r²SCAN+rVV10 single point, with a search for lower states, in our DFT code, 2 runs (50 atoms): 62 to 63 s each on 8 vCPUs (AMD EPYC, Intel Xeon).", "r²SCAN+rVV10 single point of a reference in our DFT code, 2 runs (2 atoms): 6 to 9 s each on 8 vCPUs (Intel Xeon)."]}